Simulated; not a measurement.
{"material": "amorphous B₀.₈Hf₀.₂O₁.₆ on monolayer MoTe₂", "family": "amorphous insulators on monolayer channels", "design": {"channel": "MoTe2", "host": "B", "guest": "Hf", "share": 0.2, "nitrogen": 0}, "what": "one periodic stack of amorphous B₀.₈Hf₀.₂O₁.₆ and monolayer MoTe₂, with two interfaces", "formula": "Hf13Mo12B52H8O108Te24", "method": "A stack is periodic, with one perfect trigonal prismatic sheet of 12 formula units between the two faces of a film of the insulator. The film was melted and quenched alone by the learned potential PET-MAD, with every mass set to 25 u, and four hydrogens on each face, which extra anions balance (two H₂O in an oxide). Restraints kept it within 21 Å, the anions apart, and each hydrogen on an anion near its face. That potential, with D3's dispersion, laid the sheet on the film and set the stack's height. Then r²SCAN+rVV10 relaxed its atoms for up to about eight steps at Γ, and r²SCAN at one other k-point lined up the sheet and the film's middle by the potentials at their atoms. The insulator's edges are medians over 6 cells of the glass alone, which PET-MAD quenched and r²SCAN relaxed. They are from PBE0 with 1/ε∞ of exact exchange, in one snapshot of PET-MAD's zero-point and 300 K vibrations. The sheet is cut from the 2H crystal, as r²SCAN+rVV10 relaxes that. Its edges are the free sheet's in HSE06, each moved as spin–orbit coupling moves r²SCAN's. The code is our DFT code, but for the crystal, the spin–orbit shifts and the glass's ε∞, which are VASP's.", "check_against_measurements": {"summary": "This method failed its check, against 20 barriers for holes by photoemission on MoS₂ and WS₂ of one or more layers. A change of insulator was 1.31 eV off (root mean square), where 0.5 was allowed and predicting no change gives 1.28. The values were 1.0 eV off, and the worst, one each of TiO₂ and ZnO, 2.5 eV. Three changes of channel on silica were 0.95 eV off, against 0.57. Six conduction edges by internal photoemission were from 0.4 eV too low to 1.4 eV too high. These figures are from before hydrogen was tethered to the anions in the melt. The channel's gap, which the barrier for electrons subtracts, is unchecked, as are the density, the permittivity and the bonds.", "properties": {}}, "caveats": ["The barriers rest on the dipoles of the film's faces, which the potential and the assumed amount of hydrogen set, and the standard errors leave that out. The potential feels no long-range field, and nothing keeps a film unpolarised. So a stack's barriers are for the film's middle, between faces whose own can differ by 2 eV. An insulator that is grown on a sheet may meet it quite differently, and its screening of the sheet's gap isn't included.", "A stack has a gap if r²SCAN gives it over 0.3 eV at its one k-point. The others are averaged in, and the mean is unsound if they are the majority.", "By our own rule, a cell is partly crystallised if its cations' strongest Bragg peak is over half a perfect crystal's. Glassy ones have 0.15 to 0.4 of it, and some lie between.", "The hybrid's gaps of these glasses can miss those of real films by about 2 eV either way. Silica's is 9.9 eV against a measured 8.9 (Afanas'ev and Stesmans, 2000).", "The quick quench leaves defects in some films, such as molecules of water, or silicon with under four anions."], "this_stack": {"electron_barrier_ev": 2.575, "hole_barrier_ev": 5.089, "r2scan_gap_at_one_k_point_ev": 1.524}, "mean_of_all_stacks": {"electron_barrier_ev": 2.678, "hole_barrier_ev": 4.985, "percent_with_a_gap": 100.0}, "partly_crystallised": false, "strongest_bragg_peak_of_the_cations": 0.151, "closest_pair_across_without_hydrogen": {"atoms": "Te–O", "angstrom": 3.08}, "hydrogens_on_no_anion": 0, "oxygens_with_two_or_more_hydrogens": 1, "quench_ps": 14.4, "structure_from_learned_potential": {"lattice_angstrom": [[12.271, 0.0, 0.0], [-6.135, 10.627, 0.0], [0.0, 0.0, 26.558]], "sites_fractional": [["Mo", 0.1816, 0.679, 0.0695], ["Te", 0.8485, 0.3446, 0.001], ["Te", 0.8465, 0.3437, 0.1368], ["Mo", 0.3475, 0.012, 0.0698], ["Te", 0.0152, 0.6787, 0.0014], ["Te", 0.0152, 0.6796, 0.1362], ["Mo", 0.1804, 0.1792, 0.07], ["Te", 0.847, 0.8457, 0.0017], ["Te", 0.8492, 0.8469, 0.1377], ["Mo", 0.3481, 0.5121, 0.0703], ["Te", 0.0145, 0.1784, 0.0017], ["Te", 0.014, 0.1793, 0.1378], ["Mo", 0.515, 0.8462, 0.0707], ["Te", 0.1812, 0.5114, 0.0029], ["Te", 0.18, 0.5113, 0.1369], ["Mo", 0.5143, 0.3451, 0.0699], ["Te", 0.1809, 0.013, 0.0021], ["Te", 0.1801, 0.0119, 0.137], ["Mo", 0.6825, 0.6804, 0.0706], ["Te", 0.3473, 0.3452, 0.0027], ["Te", 0.3476, 0.3447, 0.138], ["Mo", 0.8483, 0.0128, 0.0698], ["Te", 0.5166, 0.6807, 0.0039], ["Te", 0.5145, 0.679, 0.1383], ["Mo", 0.6813, 0.1787, 0.0687], ["Te", 0.3489, 0.8453, 0.0023], ["Te", 0.3472, 0.8458, 0.1379], ["Mo", 0.8486, 0.5114, 0.069], ["Te", 0.5135, 0.1784, 0.0019], ["Te", 0.5159, 0.1789, 0.1368], ["Mo", 0.0138, 0.8459, 0.0691], ["Te", 0.6811, 0.5128, 0.0025], ["Te", 0.682, 0.5118, 0.1372], ["Mo", 0.0136, 0.3443, 0.0696], ["Te", 0.6809, 0.0105, 0.0019], ["Te", 0.6819, 0.0139, 0.1374], ["B", 0.735, 0.1875, 0.4129], ["O", 0.3438, 0.465, 0.2768], ["O", 0.5636, 0.2022, 0.7264], ["O", 0.1646, 0.9104, 0.4569], ["O", 0.4202, 0.8654, 0.4597], ["Hf", 0.5164, 0.6194, 0.6312], ["O", 0.2476, 0.8008, 0.3039], ["B", 0.2896, 0.8943, 0.6593], ["O", 0.1396, 0.3589, 0.8845], ["O", 0.0435, 0.202, 0.6158], ["O", 0.6752, 0.3157, 0.4708], ["O", 0.4076, 0.793, 0.3823], ["O", 0.3412, 0.8283, 0.6779], ["O", 0.6318, 0.4045, 0.5449], ["O", 0.0162, 0.5104, 0.4418], ["B", 0.7312, 0.8455, 0.6581], ["O", 0.1435, 0.2411, 0.4492], ["B", 0.085, 0.2685, 0.4112], ["B", 0.8355, 0.8663, 0.4301], ["O", 0.8665, 0.8135, 0.3904], ["O", 0.6062, 0.7302, 0.3839], ["O", 0.1606, 0.9292, 0.2858], ["B", 0.9421, 0.0927, 0.8618], ["O", 0.2501, 0.8203, 0.5138], ["O", 0.0303, 0.6891, 0.4801], ["O", 0.766, 0.4693, 0.3328], ["O", 0.6776, 0.155, 0.7852], ["O", 0.5327, 0.9784, 0.2568], ["O", 0.4709, 0.7397, 0.6594], ["O", 0.3499, 0.5328, 0.825], ["O", 0.3049, 0.8571, 0.8306], ["Hf", 0.8291, 0.8105, 0.5511], ["O", 0.8628, 0.5711, 0.419], ["O", 0.4269, 0.5812, 0.5689], ["O", 0.9269, 0.9908, 0.5736], ["B", 0.354, 0.4868, 0.5361], ["O", 0.9164, 0.8824, 0.7742], ["B", 0.0314, 0.3989, 0.6355], ["B", 0.5863, 0.6152, 0.3996], ["O", 0.8603, 0.1133, 0.8887], ["O", 0.671, 0.843, 0.8224], ["B", 0.9486, 0.6735, 0.5213], ["O", 0.3918, 0.4655, 0.6686], ["O", 0.4853, 0.7254, 0.8705], ["B", 0.373, 0.8584, 0.5088], ["O", 0.7937, 0.2974, 0.5394], ["O", 0.073, 0.3883, 0.7711], ["O", 0.7045, 0.6241, 0.5452], ["O", 0.6699, 0.9759, 0.5765], ["B", 0.2641, 0.9958, 0.2605], ["B", 0.0325, 0.4454, 0.4025], ["O", 0.5282, 0.6182, 0.7672], ["O", 0.1471, 0.9063, 0.7994], ["B", 0.1438, 0.8132, 0.3084], ["O", 0.9845, 0.0131, 0.8759], ["B", 0.85, 0.5961, 0.785], ["O", 0.2064, 0.6438, 0.8891], ["B", 0.5658, 0.1271, 0.7646], ["B", 0.1826, 0.831, 0.824], ["O", 0.453, 0.0309, 0.7817], ["O", 0.6506, 0.5599, 0.3807], ["O", 0.4147, 0.6851, 0.277], ["O", 0.2261, 0.2083, 0.8151], ["B", 0.1733, 0.8027, 0.4688], ["Hf", 0.8601, 0.3764, 0.3044], ["O", 0.8635, 0.2887, 0.738], ["B", 0.243, 0.3435, 0.2765], ["O", 0.6231, 0.8906, 0.4952], ["B", 0.492, 0.4734, 0.4699], ["B", 0.5623, 0.4054, 0.652], ["O", 0.3675, 0.5339, 0.9129], ["O", 0.4619, 0.2223, 0.5006], ["O", 0.3446, 0.1347, 0.7178], ["B", 0.2378, 0.0093, 0.4266], ["O", 0.2299, 0.4412, 0.5292], ["O", 0.9397, 0.6651, 0.7497], ["Hf", 0.4227, 0.834, 0.3065], ["B", 0.9081, 0.3377, 0.5619], ["O", 0.8689, 0.5249, 0.2495], ["B", 0.2396, 0.15, 0.7166], ["O", 0.2437, 0.169, 0.5049], ["O", 0.7054, 0.2399, 0.2721], ["O", 0.2131, 0.7566, 0.4257], ["O", 0.7852, 0.7332, 0.2994], ["O", 0.568, 0.4222, 0.461], ["O", 0.164, 0.8561, 0.6723], ["O", 0.3478, 0.9928, 0.6271], ["O", 0.4991, 0.2896, 0.6637], ["O", 0.0471, 0.4061, 0.6861], ["O", 0.7852, 0.9389, 0.4122], ["B", 0.2838, 0.0406, 0.6007], ["Hf", 0.6587, 0.3903, 0.3971], ["B", 0.1982, 0.1707, 0.4575], ["B", 0.4554, 0.8414, 0.6623], ["Hf", 0.7187, 0.7519, 0.7741], ["O", 0.516, 0.9018, 0.8221], ["O", 0.0921, 0.3817, 0.4164], ["B", 0.558, 0.823, 0.8376], ["O", 0.6232, 0.9107, 0.328], ["B", 0.4402, 0.1065, 0.3737], ["O", 0.1235, 0.321, 0.266], ["O", 0.5, 0.2341, 0.3808], ["B", 0.3358, 0.8027, 0.4201], ["O", 0.8481, 0.5534, 0.5256], ["Hf", 0.8513, 0.6588, 0.3488], ["O", 0.659, 0.0632, 0.4021], ["B", 0.4033, 0.6008, 0.8699], ["B", 0.7262, 0.5276, 0.5398], ["O", 0.3604, 0.0547, 0.2354], ["B", 0.4255, 0.9304, 0.8117], ["B", 0.1288, 0.4224, 0.5571], ["O", 0.0885, 0.718, 0.8428], ["O", 0.7007, 0.7754, 0.6136], ["O", 0.5512, 0.9594, 0.6505], ["O", 0.9016, 0.0282, 0.3143], ["O", 0.9852, 0.3999, 0.2504], ["O", 0.8002, 0.2246, 0.4571], ["Hf", 0.5948, 0.8805, 0.4215], ["O", 0.1544, 0.9816, 0.6043], ["Hf", 0.0233, 0.8419, 0.7308], ["O", 0.3386, 0.017, 0.401], ["O", 0.3223, 0.4305, 0.7536], ["B", 0.4663, 0.2045, 0.7044], ["O", 0.7451, 0.9635, 0.6573], ["B", 0.7605, 0.2825, 0.4906], ["Hf", 0.1657, 0.332, 0.8131], ["O", 0.621, 0.52, 0.6424], ["B", 0.9322, 0.1409, 0.3369], ["Hf", 0.6585, 0.1, 0.3169], ["O", 0.262, 0.2463, 0.2872], ["O", 0.0018, 0.5011, 0.8659], ["B", 0.0993, 0.6233, 0.8656], ["O", 0.1394, 0.4573, 0.6066], ["Hf", 0.0803, 0.0396, 0.811], ["O", 0.853, 0.3118, 0.8277], ["B", 0.9879, 0.0986, 0.5952], ["O", 0.46, 0.8919, 0.5462], ["B", 0.3229, 0.3862, 0.7045], ["B", 0.3515, 0.1822, 0.5253], ["B", 0.578, 0.3351, 0.5005], ["O", 0.9976, 0.4522, 0.3555], ["O", 0.4119, 0.4337, 0.5089], ["O", 0.9926, 0.1529, 0.8151], ["O", 0.0271, 0.1868, 0.372], ["O", 0.9768, 0.8511, 0.6582], ["O", 0.8478, 0.4937, 0.8071], ["B", 0.3215, 0.5641, 0.2716], ["B", 0.7989, 0.2532, 0.7821], ["O", 0.7575, 0.6216, 0.7965], ["O", 0.202, 0.5414, 0.2619], ["O", 0.9664, 0.7695, 0.5505], ["B", 0.1006, 0.4201, 0.2595], ["O", 0.0319, 0.7354, 0.3287], ["B", 0.9644, 0.5835, 0.4435], ["B", 0.0931, 0.8945, 0.6401], ["O", 0.8582, 0.193, 0.3256], ["O", 0.0129, 0.3674, 0.5338], ["B", 0.412, 0.5376, 0.7794], ["O", 0.8381, 0.8417, 0.4787], ["O", 0.4984, 0.563, 0.4377], ["O", 0.3508, 0.1459, 0.5745], ["O", 0.723, 0.7828, 0.701], ["O", 0.4821, 0.0517, 0.3392], ["O", 0.249, 0.259, 0.6998], ["O", 0.7348, 0.2692, 0.3771], ["B", 0.5835, 0.9198, 0.5384], ["O", 0.2087, 0.1022, 0.4193], ["B", 0.9023, 0.4395, 0.8329], ["Hf", 0.7667, 0.8623, 0.3353], ["O", 0.9148, 0.3499, 0.6132], ["O", 0.1271, 0.05, 0.731], ["B", 0.9933, 0.3604, 0.7314], ["B", 0.6568, 0.9706, 0.6275], ["H", 0.4902, 0.0209, 0.2426], ["H", 0.7924, 0.5239, 0.2398], ["H", 0.1831, 0.1699, 0.2927], ["H", 0.9186, 0.5373, 0.2195], ["H", 0.0904, 0.3997, 0.8902], ["H", 0.2737, 0.7291, 0.8834], ["H", 0.8452, 0.1752, 0.8724], ["H", 0.2854, 0.457, 0.908]]}, "structure_after_r2scan": {"lattice_angstrom": [[12.271, 0.0, 0.0], [-6.135, 10.627, 0.0], [0.0, 0.0, 26.558]], "sites_fractional": [["Mo", 0.203, 0.639, 0.073], ["Te", 0.8673, 0.3026, 0.0039], ["Te", 0.8652, 0.3011, 0.1409], ["Mo", 0.3677, 0.9691, 0.073], ["Te", 0.0346, 0.6362, 0.0051], ["Te", 0.0347, 0.6367, 0.1392], ["Mo", 0.2014, 0.1396, 0.0729], ["Te", 0.8666, 0.8035, 0.0043], ["Te", 0.8692, 0.8048, 0.142], ["Mo", 0.3703, 0.4702, 0.073], ["Te", 0.0341, 0.1368, 0.005], ["Te", 0.0344, 0.137, 0.1413], ["Mo", 0.5335, 0.8037, 0.0743], ["Te", 0.2004, 0.4696, 0.0067], ["Te", 0.2008, 0.4688, 0.1395], ["Mo", 0.5307, 0.3017, 0.0728], ["Te", 0.2003, 0.9705, 0.0054], ["Te", 0.1983, 0.9689, 0.1392], ["Mo", 0.7037, 0.6405, 0.074], ["Te", 0.3671, 0.3043, 0.0043], ["Te", 0.367, 0.3036, 0.1415], ["Mo", 0.8694, 0.9695, 0.0731], ["Te", 0.5381, 0.64, 0.0068], ["Te", 0.5349, 0.6372, 0.1418], ["Mo", 0.7012, 0.138, 0.0722], ["Te", 0.3694, 0.804, 0.0053], ["Te", 0.367, 0.8041, 0.1419], ["Mo", 0.868, 0.4675, 0.0725], ["Te", 0.533, 0.1363, 0.0049], ["Te", 0.5344, 0.1369, 0.14], ["Mo", 0.0309, 0.8022, 0.0723], ["Te", 0.7004, 0.4709, 0.0061], ["Te", 0.7001, 0.4688, 0.1395], ["Mo", 0.0307, 0.3009, 0.073], ["Te", 0.7008, 0.9688, 0.0057], ["Te", 0.7026, 0.972, 0.1407], ["B", 0.7062, 0.1883, 0.4196], ["O", 0.3432, 0.4846, 0.2896], ["O", 0.5763, 0.203, 0.7206], ["O", 0.154, 0.9259, 0.4613], ["O", 0.3995, 0.8775, 0.4563], ["Hf", 0.534, 0.6193, 0.6188], ["O", 0.2312, 0.8166, 0.2986], ["B", 0.2862, 0.8774, 0.6516], ["O", 0.1633, 0.3628, 0.8779], ["O", 0.0485, 0.2289, 0.6116], ["O", 0.6556, 0.3362, 0.4735], ["O", 0.3785, 0.7994, 0.3784], ["O", 0.337, 0.8082, 0.6679], ["O", 0.5981, 0.4274, 0.5438], ["O", 0.99, 0.5189, 0.4461], ["B", 0.743, 0.8704, 0.6625], ["O", 0.1082, 0.2377, 0.4585], ["B", 0.0507, 0.2636, 0.4193], ["B", 0.8101, 0.8655, 0.4287], ["O", 0.8429, 0.8142, 0.3889], ["O", 0.583, 0.7309, 0.3753], ["O", 0.1487, 0.9519, 0.2882], ["B", 0.972, 0.1094, 0.8599], ["O", 0.2304, 0.8175, 0.5133], ["O", 0.0045, 0.7028, 0.48], ["O", 0.7546, 0.475, 0.3328], ["O", 0.6893, 0.1686, 0.7841], ["O", 0.5245, 0.9989, 0.2577], ["O", 0.4804, 0.7315, 0.652], ["O", 0.3688, 0.537, 0.8195], ["O", 0.3292, 0.8649, 0.8305], ["Hf", 0.8124, 0.8376, 0.5518], ["O", 0.8422, 0.5814, 0.4178], ["O", 0.415, 0.5855, 0.5645], ["O", 0.9281, 0.0167, 0.57], ["B", 0.3353, 0.5023, 0.5301], ["O", 0.9392, 0.8885, 0.7777], ["B", 0.0278, 0.4272, 0.6347], ["B", 0.5592, 0.6135, 0.3893], ["O", 0.8909, 0.1309, 0.8865], ["O", 0.6864, 0.8458, 0.8299], ["B", 0.9187, 0.6939, 0.5182], ["O", 0.4136, 0.4651, 0.6592], ["O", 0.4826, 0.731, 0.8657], ["B", 0.3519, 0.8508, 0.5059], ["O", 0.7789, 0.33, 0.543], ["O", 0.088, 0.3932, 0.7662], ["O", 0.667, 0.6445, 0.5525], ["O", 0.6471, 0.9123, 0.5658], ["B", 0.2552, 0.0261, 0.2652], ["B", 0.0043, 0.448, 0.4084], ["O", 0.5496, 0.6359, 0.7632], ["O", 0.1728, 0.9146, 0.7984], ["B", 0.1298, 0.8324, 0.3062], ["O", 0.0182, 0.0334, 0.875], ["B", 0.8607, 0.6024, 0.786], ["O", 0.2217, 0.6441, 0.8906], ["B", 0.579, 0.1327, 0.7607], ["B", 0.207, 0.8385, 0.8236], ["O", 0.4677, 0.0331, 0.7771], ["O", 0.6307, 0.5633, 0.3742], ["O", 0.4086, 0.7024, 0.2773], ["O", 0.2527, 0.2214, 0.8091], ["B", 0.1557, 0.8132, 0.4694], ["Hf", 0.8566, 0.3879, 0.3053], ["O", 0.8751, 0.3023, 0.737], ["B", 0.2443, 0.3621, 0.2931], ["O", 0.5739, 0.8315, 0.4856], ["B", 0.4609, 0.4782, 0.46], ["B", 0.5831, 0.4136, 0.6488], ["O", 0.3897, 0.5371, 0.908], ["O", 0.4389, 0.2432, 0.4989], ["O", 0.3589, 0.1383, 0.7093], ["B", 0.2215, 0.0235, 0.4291], ["O", 0.2131, 0.4715, 0.5237], ["O", 0.9535, 0.6681, 0.7511], ["Hf", 0.405, 0.8491, 0.3025], ["B", 0.8945, 0.3649, 0.5636], ["O", 0.8744, 0.5416, 0.252], ["B", 0.2552, 0.1559, 0.712], ["O", 0.2204, 0.1739, 0.5123], ["O", 0.697, 0.2541, 0.2763], ["O", 0.1895, 0.7672, 0.4247], ["O", 0.7725, 0.7427, 0.2963], ["O", 0.5482, 0.4382, 0.4571], ["O", 0.1663, 0.8473, 0.6693], ["O", 0.3406, 0.9735, 0.618], ["O", 0.5187, 0.2957, 0.6576], ["O", 0.0513, 0.433, 0.6846], ["O", 0.7577, 0.9358, 0.4107], ["B", 0.2767, 0.0278, 0.5966], ["Hf", 0.6421, 0.3991, 0.3954], ["B", 0.1736, 0.1768, 0.4652], ["B", 0.4518, 0.8246, 0.6514], ["Hf", 0.7378, 0.7701, 0.7769], ["O", 0.5452, 0.9223, 0.8226], ["O", 0.0438, 0.3692, 0.4258], ["B", 0.5723, 0.8327, 0.8394], ["O", 0.6048, 0.9212, 0.3295], ["B", 0.421, 0.1156, 0.3737], ["O", 0.1242, 0.3334, 0.2795], ["O", 0.4815, 0.2427, 0.3806], ["B", 0.3125, 0.8141, 0.4172], ["O", 0.8085, 0.5796, 0.5198], ["Hf", 0.8359, 0.6656, 0.3449], ["O", 0.6381, 0.0648, 0.4066], ["B", 0.4162, 0.6042, 0.8655], ["B", 0.6915, 0.5508, 0.5393], ["O", 0.3567, 0.0935, 0.2447], ["B", 0.4479, 0.9402, 0.8107], ["B", 0.1149, 0.4496, 0.554], ["O", 0.1123, 0.7263, 0.8421], ["O", 0.7212, 0.7836, 0.6248], ["O", 0.5398, 0.9435, 0.6353], ["O", 0.8843, 0.0369, 0.3165], ["O", 0.9833, 0.4038, 0.2549], ["O", 0.7608, 0.2229, 0.4663], ["Hf", 0.5661, 0.8761, 0.4139], ["O", 0.1494, 0.9753, 0.6039], ["Hf", 0.0403, 0.845, 0.7334], ["O", 0.3139, 0.0269, 0.3991], ["O", 0.3463, 0.4468, 0.7451], ["B", 0.4816, 0.2079, 0.6973], ["O", 0.7446, 0.9794, 0.6468], ["B", 0.7356, 0.2996, 0.4953], ["Hf", 0.188, 0.3419, 0.8067], ["O", 0.6467, 0.5296, 0.6427], ["B", 0.9146, 0.1468, 0.3413], ["Hf", 0.6452, 0.1127, 0.32], ["O", 0.2661, 0.2715, 0.3113], ["O", 0.0194, 0.5085, 0.8646], ["B", 0.1184, 0.6295, 0.8659], ["O", 0.1313, 0.4858, 0.6035], ["Hf", 0.1078, 0.0517, 0.8101], ["O", 0.8671, 0.3217, 0.8266], ["B", 0.9918, 0.1251, 0.5914], ["O", 0.4363, 0.8605, 0.5418], ["B", 0.3443, 0.3948, 0.6974], ["B", 0.3329, 0.1866, 0.5269], ["B", 0.5547, 0.3558, 0.4985], ["O", 0.9843, 0.4639, 0.3602], ["O", 0.3807, 0.4437, 0.4989], ["O", 0.0173, 0.1618, 0.811], ["O", 0.0047, 0.1845, 0.3786], ["O", 0.9817, 0.8524, 0.6628], ["O", 0.8573, 0.5036, 0.8114], ["B", 0.3185, 0.5788, 0.2764], ["B", 0.8113, 0.2651, 0.7813], ["O", 0.7686, 0.6307, 0.7941], ["O", 0.1987, 0.5504, 0.2637], ["O", 0.9417, 0.7868, 0.5504], ["B", 0.0998, 0.428, 0.2654], ["O", 0.0186, 0.7521, 0.3269], ["B", 0.9411, 0.5951, 0.4442], ["B", 0.0927, 0.8899, 0.6411], ["O", 0.8445, 0.2032, 0.3308], ["O", 0.9953, 0.3918, 0.5336], ["B", 0.4334, 0.5505, 0.7736], ["O", 0.8173, 0.846, 0.4779], ["O", 0.4608, 0.5553, 0.4233], ["O", 0.3445, 0.1354, 0.5713], ["O", 0.7498, 0.8451, 0.7107], ["O", 0.4665, 0.059, 0.342], ["O", 0.265, 0.2667, 0.6967], ["O", 0.7137, 0.2723, 0.3835], ["B", 0.5492, 0.8667, 0.53], ["O", 0.1944, 0.1185, 0.4256], ["B", 0.9165, 0.449, 0.8336], ["Hf", 0.7486, 0.8673, 0.3322], ["O", 0.9077, 0.3768, 0.615], ["O", 0.1452, 0.0568, 0.7288], ["B", 0.0042, 0.3753, 0.7293], ["B", 0.6454, 0.9504, 0.6157], ["H", 0.4882, 0.0464, 0.2426], ["H", 0.7972, 0.5229, 0.2345], ["H", 0.1881, 0.1947, 0.3181], ["H", 0.9386, 0.5634, 0.226], ["H", 0.1171, 0.4022, 0.8902], ["H", 0.2925, 0.7287, 0.889], ["H", 0.8725, 0.1906, 0.8704], ["H", 0.3123, 0.4555, 0.9042]]}, "definitions": "The barrier for holes is the channel's valence edge less the insulator's, and that for electrons is the insulator's conduction edge less the channel's. By our own rule, the glass's valence edge passes over one filled level for every 20 anions, which in oxides usually puts it 0.2 to 0.7 eV under the highest, and with nitrogen can put it further. Its conduction edge passes over up to as many empty levels that are spread over fewer than ten atoms.", "run_times": ["r²SCAN and HSE06 on the channel in our DFT code, 2 runs (3 to 12 atoms): 17 to 235 s each on 16 vCPUs (AMD EPYC, Intel Xeon).", "melt, quench and vibrations of the glass with PET-MAD, 6 runs (117 atoms): 2,475 to 3,810 s each on 4 vCPUs (AMD EPYC).", "r²SCAN relaxation of the glass in our DFT code, 6 runs (117 atoms): 193 to 796 s each on 16 vCPUs (AMD EPYC).", "levels of the glass in our DFT code, once with HSE06 and twice with dielectric-dependent PBE0, 6 runs (117 atoms): 282 to 565 s each on 16 vCPUs (AMD EPYC, Intel Xeon).", "melt and quench of the film with PET-MAD, 16 runs (181 atoms): 1,785 to 5,230 s each on 4 vCPUs (AMD EPYC, Intel Xeon).", "relaxation of the sheet on the film with PET-MAD and D3, 16 runs (217 atoms): 656 to 1,534 s each on 4 vCPUs (AMD EPYC).", "r²SCAN+rVV10 relaxation of the stack in our DFT code, 16 runs (217 atoms): 129 to 228 s each on 16 vCPUs (AMD EPYC, Intel Xeon)."]}